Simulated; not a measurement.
{"formula": "K2Cu2CrTe4", "space_group": "C2/m", "property": "Bader charges", "method": {"name": "r²SCAN+rVV10, with Bader's analysis of the density", "program": "our DFT code", "known_error": "In our tests on over 100 crystals, our DFT code's and VASP's mean charges of an element differed by 0.01 e in the median, and by about 0.3 e at most, in perchlorates, where our DFT code's match a calculation with all the electrons."}, "notes": ["Sites are numbered by element in the order of the structure's list, and are given only where an element's atoms differ by 0.05 e or more.", "A Bader charge is not an oxidation state: in a salt it's usually smaller, and in an alloy it also counts how the atoms share the space.", "Our own script averages the atoms' charges, and gives any maximum of the density on a bond between two like atoms of a non-metal or metalloid to those atoms.", "Electrons between the atoms, as in an electride, count as an atom's unless the density has a maximum there.", "The values leave out spin–orbit coupling.", "The remaining notes are on the crystal's structure and ground state.", "r²SCAN+rVV10 can give a metal moments that are too large, or that the real one lacks, and can choose the wrong order."], "caution": "The crystal's structure or ground state is in some doubt; see the notes after the results.", "structure": {"cell": {"a": 15.423, "b": 4.052, "c": 8.172, "beta": 110.09}, "sites": [["K", "4i", 0.1307, 0, 0.5636], ["Cu", "4i", 0.3057, 0, 0.0131], ["Cr", "2a", 0, 0, 0], ["Te", "4i", 0.1907, 0, 0.1833], ["Te", "4i", 0.4807, 0, 0.2163]], "relaxed_in": "r²SCAN+rVV10", "starting_structure": "a calculated one from the Alexandria database"}, "values": {"mean_charges_e": {"K": 0.78, "Cu": 0.18, "Cr": 1.06, "Te": -0.75}, "charges_of_unlike_sites_e": {"Te1": -0.63, "Te2": -0.86}, "mean_basin_volumes_Å3": {"K": 21.4, "Cu": 14.8, "Cr": 12.5, "Te": 38.7}}, "ground_state": {"method": "r²SCAN+rVV10", "program": "our DFT code", "energy_above_hull_meV_per_atom": 5, "magnetic_order": "antiferromagnetic", "kind_of_order_is_decided_in_this_method": false}, "notes_on_the_results": {"notes": ["The remaining notes are on the crystal's structure and ground state.", "The magnetic order is undecided, since the lowest states are too close to rank with confidence."]}, "run_times": {"this_property": ["Our DFT code, r²SCAN+rVV10 single point with Bader charges (18 atoms, 240 k-points, spin-polarised): 1.8 min on 16 vCPUs (Intel Xeon)."]}}